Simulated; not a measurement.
{"material": "Mg₂Au on AlN(000-1)", "family": "contacts to nitride semiconductors", "design": {"semiconductor": "AlN", "face": "(000-1)", "contact": "Mg2Au"}, "name": "Mg₂Au on AlN(000-1)", "semiconductor": "AlN", "semiconductor_face": "(000-1)", "contact": "Mg2Au", "contact_structure": "relaxed from COD 1510233", "contact_space_group": "Pnma", "spin": "none, so any magnetic order is left out", "terminating_element": null, "segregated_element": null, "method": "Periodic cells of alternating semiconductor and contact, each with two interfaces and its own orientation of the contact, which takes the strain. The learned potential PET-MAD chose each cell's endings and arrangement. Our DFT code then relaxed all but the semiconductor's middle in r²SCAN (PAW, 480 eV). A barrier joins r²SCAN's Fermi level to the bulk's HSE06 band edges through the electrostatic potential in that middle, with spin–orbit coupling in the valence edge. It is the named face's, and the interface energy is the mean of that face's and the opposite one's. The interface energy is against the bulk semiconductor and the strained contact, whose strain energy is the learned potential's, at the chemical potentials given, which are in the middle of any range that is left free, and against the pure element for any added atoms. That with no reservoir has each cell at the potentials that favour it least, of those that the two crystals allow. A relaxation has settled once its forces are under 0.12 eV/Å and the next step promises under 0.03 eV, or once they are under 0.35 eV/Å and two steps have gained under 0.03 eV.", "check_against_measurements": {"summary": "This method failed its comparison with measurements on such contacts. Against published electron barriers of 13 contacts on GaN and AlN, it was 1.16 eV off (root mean square), though studies of n-type and p-type layers differ by more than that among themselves. Within one study, the difference between two contacts was 1.00 eV off, which is worse than the 0.42 eV of predicting none. AlGaN₂, BN, most compounds and interface energies are unchecked. That comparison came before the search was made to favour stoichiometric faces, and a rerun of most of its cases was still worse than predicting none. The calculated gaps of GaN and AlN are 3.15 and 5.61 eV, against a measured 3.43 (Liu et al., MRS Proceedings) and 6.02 (Physical Review B 82, 075208, 2010). So these values are this method's, and aren't known to be a real contact's.", "properties": {}}, "notes": ["with one cell, the barrier is that of the arrangement found, and another search could give a different one", "on this polar face the barrier is rough, as the potential's slope in the semiconductor's middle is followed in a straight line to the face", "every interface is clean and at 0 K; the search lets the outer 3 to 4 Å of each crystal mix, which for a reactive metal can take up most or all of the contact, as that may be only 11 Å thick", "the search is short and can miss the lowest arrangement, and the barriers have no image lowering or band bending", "the k-mesh is shifted to leave out the zone's centre, so states at a band's very edge aren't sampled; a negative barrier means that the Fermi level lies in the band, and its size is rough", "VASP supplied the band edges' small steps from the k-mesh to the true extrema, and the spin–orbit shift", "in choosing the cells, any more or less N than a stoichiometric face has was priced at whichever end of the semiconductor's range of chemical potentials favours it least", "the search could add or remove outer atoms, so the element that meets the contact needn't be the one that usually ends this face"], "electron_barrier_eV": 2.19, "hole_barrier_eV": 3.42, "hse06_band_gap_eV": 5.61, "interface_energy_J_per_m2": 1.52, "interface_energy_with_no_reservoir_J_per_m2": 1.69, "values_are": "means over the cells", "cells_without_a_result": 0, "barrier_standard_error_eV": 0.27, "barrier_standard_error_is": "from the 0.27 eV by which such a contact's cells usually scatter", "chemical_potentials_against_the_elements_eV": {"Al": -1.63, "N": -1.63, "Mg": -0.39, "Au": -0.78}, "cells": [{"contact_face": "(100)", "contact_strains_percent": [4.4, -3.9], "area_angstrom2": 75.2, "formula": "Al81Au18Mg32N81", "electron_barrier_eV": 2.19, "hole_barrier_eV": 3.42, "interface_energy_J_per_m2": 1.52, "rough_electron_barrier_at_the_opposite_face_eV": 2.2, "k_mesh": [4, 4, 1], "largest_force_eV_per_angstrom": 0.074, "relaxation_settled": true, "thickest_mixed_layer_angstrom": 0.0, "contact_atoms": 50, "contact_atoms_over_3.6_angstrom_from_the_semiconductors": 31, "structure_from_the_learned_potential": {"lattice_angstrom": [[9.318, 0.0, 0.0], [4.659, 8.069, 0.0], [3.734, 4.027, 35.266]], "species": ["Mg", "Mg", "Mg", "Mg", "Mg", "Mg", "Mg", "Mg", "Mg", "Au", "Au", "Mg", "Au", "Au", "Au", "Al", "Al", "Al", "Al", "Al", "Al", "Al", "Al", "Al", "N", "N", "N", "N", "N", "N", "N", "N", "N", "Al", "Al", "Al", "Al", "Al", "Al", "Al", "Al", "Al", "N", "N", "N", "N", "N", "N", "N", "N", "N", "Al", "Al", "Al", "Al", "Al", "Al", "Al", "Al", "Al", "N", "N", "N", "N", "N", "N", "N", "N", "N", "Al", "Al", "Al", "Al", "Al", "Al", "Al", "Al", "Al", "N", "N", "N", "N", "N", "N", "N", "N", "N", "Al", "Al", "Al", "Al", "Al", "Al", "Al", "Al", "Al", "N", "N", "N", "N", "N", "N", "N", "N", "N", "Al", "Al", "Al", "Al", "Al", "Al", "Al", "Al", "Al", "N", "N", "N", "N", "N", "N", "N", "N", "N", "Al", "Al", "Al", "Al", "Al", "Al", "Al", "Al", "Al", "N", "N", "N", "N", "N", "N", "N", "N", "N", "Al", "Al", "Al", "Al", "Al", "Al", "Al", "Al", "Al", "N", "N", "N", "N", "N", "N", "N", "N", "N", "Al", "Al", "Al", "Al", "Al", "Al", "Al", "Al", "Al", "N", "N", "N", "N", "N", "N", "N", "N", "N", "Mg", "Mg", "Mg", "Mg", "Mg", "Mg", "Mg", "Au", "Au", "Au", "Au", "Au", "Mg", "Mg", "Mg", "Mg", "Mg", "Mg", "Mg", "Au", "Au", "Au", "Au", "Mg", "Mg", "Mg", "Mg", "Mg", "Mg", "Mg", "Mg", "Au", "Au", "Au", "Au"], "cartesian_positions_angstrom": [[6.188, 1.044, -15.546], [1.537, 1.103, -15.514], [6.11, 3.872, -14.698], [10.909, 3.882, -14.309], [13.179, 7.605, -14.147], [8.527, 7.657, -14.067], [8.552, 2.344, -13.161], [3.858, 2.347, -13.132], [6.198, 6.37, -12.882], [3.789, 5.061, -12.865], [8.617, 5.062, -12.868], [10.859, 6.387, -12.863], [6.2, 0.909, -12.755], [1.548, 0.98, -12.574], [6.212, 3.656, -12.139], [3.144, 5.362, -10.337], [9.281, 5.361, -10.339], [0.064, 0.038, -10.301], [3.046, 0.037, -10.298], [1.553, 2.618, -10.299], [6.214, 0.041, -10.298], [4.695, 2.697, -10.154], [7.736, 2.698, -10.162], [6.216, 5.337, -10.089], [10.872, 6.271, -9.811], [3.095, 3.571, -9.721], [9.333, 3.572, -9.717], [4.663, 6.3, -9.7], [7.766, 6.301, -9.694], [7.794, 0.887, -9.694], [4.634, 0.886, -9.692], [1.555, 0.896, -9.551], [6.215, 3.569, -9.48], [10.871, 6.274, -7.807], [3.093, 3.584, -7.754], [9.331, 3.585, -7.753], [4.649, 6.294, -7.741], [7.775, 6.294, -7.739], [7.778, 0.886, -7.742], [4.647, 0.886, -7.74], [1.554, 0.897, -7.673], [6.213, 3.579, -7.602], [12.416, 5.381, -7.217], [10.871, 8.06, -7.217], [9.327, 5.382, -7.215], [6.212, 5.404, -7.179], [10.871, 2.702, -7.167], [4.634, 2.677, -7.169], [7.792, 2.676, -7.168], [13.97, 8.065, -7.157], [7.773, 8.065, -7.155], [-0.004, -0.003, -5.248], [10.872, 2.697, -5.253], [12.419, 5.381, -5.276], [7.77, 8.067, -5.246], [4.645, 2.682, -5.248], [6.213, 5.394, -5.251], [10.872, 8.063, -5.276], [7.781, 2.682, -5.248], [9.324, 5.381, -5.275], [7.76, 0.891, -4.69], [9.321, 3.592, -4.689], [10.871, 6.275, -4.7], [1.553, 0.898, -4.692], [3.104, 3.593, -4.69], [4.653, 6.272, -4.692], [4.665, 0.891, -4.69], [6.212, 3.586, -4.712], [7.771, 6.273, -4.692], [7.765, 0.897, -2.781], [9.318, 3.586, -2.781], [10.871, 6.276, -2.781], [1.553, 0.897, -2.781], [3.106, 3.586, -2.781], [4.659, 6.276, -2.781], [4.659, 0.897, -2.781], [6.212, 3.586, -2.781], [7.765, 6.276, -2.781], [0.0, 0.0, -2.193], [10.871, 2.69, -2.193], [12.424, 5.38, -2.193], [7.765, 8.069, -2.193], [4.659, 2.69, -2.193], [6.212, 5.38, -2.193], [10.871, 8.069, -2.193], [7.765, 2.69, -2.193], [9.318, 5.38, -2.193], [0.0, 0.0, -0.294], [10.871, 2.69, -0.294], [12.424, 5.38, -0.294], [7.765, 8.069, -0.294], [4.659, 2.69, -0.294], [6.212, 5.38, -0.294], [10.871, 8.069, -0.294], [7.765, 2.69, -0.294], [9.318, 5.38, -0.294], [7.765, 0.897, 0.294], [9.318, 3.586, 0.294], [10.871, 6.276, 0.294], [1.553, 0.897, 0.294], [3.106, 3.586, 0.294], [4.659, 6.276, 0.294], [4.659, 0.897, 0.294], [6.212, 3.586, 0.294], [7.765, 6.276, 0.294], [7.765, 0.897, 2.193], [9.318, 3.586, 2.193], [10.871, 6.276, 2.193], [1.553, 0.897, 2.193], [3.106, 3.586, 2.193], [4.659, 6.276, 2.193], [4.659, 0.897, 2.193], [6.212, 3.586, 2.193], [7.765, 6.276, 2.193], [0.0, 0.0, 2.781], [10.871, 2.69, 2.781], [12.424, 5.38, 2.781], [7.765, 8.069, 2.781], [4.659, 2.69, 2.781], [6.212, 5.38, 2.781], [10.871, 8.069, 2.781], [7.765, 2.69, 2.781], [9.318, 5.38, 2.781], [0.0, 0.002, 4.671], [10.874, 2.691, 4.674], [12.424, 5.376, 4.674], [7.766, 8.076, 4.67], [4.657, 2.69, 4.673], [6.207, 5.376, 4.67], [10.874, 8.073, 4.673], [7.766, 2.689, 4.673], [9.323, 5.376, 4.669], [7.767, 0.898, 5.288], [9.321, 3.581, 5.285], [10.874, 6.278, 5.278], [1.551, 0.9, 5.286], [3.106, 3.584, 5.306], [4.653, 6.278, 5.279], [4.661, 0.901, 5.287], [6.208, 3.579, 5.284], [7.765, 6.276, 5.248], [7.763, 6.277, 7.115], [10.87, 6.284, 7.159], [4.654, 6.286, 7.16], [9.318, 3.58, 7.171], [1.549, 0.897, 7.17], [6.209, 3.574, 7.169], [4.664, 0.902, 7.173], [7.771, 0.902, 7.176], [3.106, 3.582, 7.201], [9.308, 5.386, 7.739], [6.216, 5.381, 7.726], [7.766, 8.06, 7.749], [6.218, 0.003, 7.786], [7.766, 2.693, 7.796], [9.321, 0.002, 7.8], [3.103, 5.385, 7.801], [1.551, 2.683, 7.831], [4.658, 2.687, 7.838], [9.281, 5.391, 9.594], [6.231, 5.378, 9.573], [7.775, 8.048, 9.607], [6.252, 0.027, 9.665], [12.415, 5.456, 9.668], [7.769, 2.684, 9.685], [9.304, 0.016, 9.691], [10.826, 2.642, 9.717], [4.706, 2.648, 9.736], [10.809, 6.266, 10.321], [7.776, 0.912, 10.31], [4.714, 6.255, 10.317], [9.305, 3.652, 10.345], [7.748, 6.263, 10.335], [4.631, 0.84, 10.342], [6.226, 3.65, 10.341], [1.606, 0.841, 10.369], [3.094, 3.606, 10.45], [10.855, 4.476, 11.765], [9.543, 7.286, 11.799], [6.162, 7.153, 11.774], [4.608, 4.575, 11.78], [7.702, 4.357, 11.909], [3.06, 1.68, 12.021], [7.819, 1.048, 12.399], [12.224, 6.46, 13.513], [9.915, 2.701, 13.676], [5.557, 2.552, 13.365], [7.884, 7.546, 13.853], [5.873, 5.429, 13.97], [9.782, 5.398, 14.323], [0.49, 0.035, 14.651], [5.715, 0.275, 14.665], [3.274, 3.584, 14.676], [7.546, 3.33, 14.989], [7.541, 6.374, 16.343], [12.282, 6.334, 16.213], [3.057, 1.05, 16.259], [7.672, 0.98, 16.548], [9.901, 4.999, 16.916], [5.254, 4.99, 16.768], [10.048, 2.36, 16.572], [5.303, 2.343, 16.882], [5.189, 7.635, 17.878], [9.986, 7.598, 17.702], [2.968, 3.902, 18.014], [7.615, 3.832, 18.097], [2.944, 1.092, 19.019], [7.603, 1.096, 19.356], [7.603, 6.494, 19.342], [12.231, 6.479, 19.361], [9.956, 2.403, 19.47], [5.249, 2.446, 19.637]]}, "structure_relaxed_in_r2scan": {"lattice_angstrom": [[9.318, 0.0, 0.0], [4.659, 8.069, 0.0], [3.768, 4.002, 35.269]], "species": ["Mg", "Mg", "Mg", "Mg", "Mg", "Mg", "Mg", "Mg", "Mg", "Au", "Au", "Mg", "Au", "Au", "Au", "Al", "Al", "Al", "Al", "Al", "Al", "Al", "Al", "Al", "N", "N", "N", "N", "N", "N", "N", "N", "N", "Al", "Al", "Al", "Al", "Al", "Al", "Al", "Al", "Al", "N", "N", "N", "N", "N", "N", "N", "N", "N", "Al", "Al", "Al", "Al", "Al", "Al", "Al", "Al", "Al", "N", "N", "N", "N", "N", "N", "N", "N", "N", "Al", "Al", "Al", "Al", "Al", "Al", "Al", "Al", "Al", "N", "N", "N", "N", "N", "N", "N", "N", "N", "Al", "Al", "Al", "Al", "Al", "Al", "Al", "Al", "Al", "N", "N", "N", "N", "N", "N", "N", "N", "N", "Al", "Al", "Al", "Al", "Al", "Al", "Al", "Al", "Al", "N", "N", "N", "N", "N", "N", "N", "N", "N", "Al", "Al", "Al", "Al", "Al", "Al", "Al", "Al", "Al", "N", "N", "N", "N", "N", "N", "N", "N", "N", "Al", "Al", "Al", "Al", "Al", "Al", "Al", "Al", "Al", "N", "N", "N", "N", "N", "N", "N", "N", "N", "Al", "Al", "Al", "Al", "Al", "Al", "Al", "Al", "Al", "N", "N", "N", "N", "N", "N", "N", "N", "N", "Mg", "Mg", "Mg", "Mg", "Mg", "Mg", "Mg", "Au", "Au", "Au", "Au", "Au", "Mg", "Mg", "Mg", "Mg", "Mg", "Mg", "Mg", "Au", "Au", "Au", "Au", "Mg", "Mg", "Mg", "Mg", "Mg", "Mg", "Mg", "Mg", "Au", "Au", "Au", "Au"], "cartesian_positions_angstrom": [[6.158, 1.039, -15.558], [1.5, 1.109, -15.515], [6.072, 3.874, -14.709], [10.894, 3.899, -14.296], [13.15, 7.621, -14.173], [8.519, 7.671, -14.083], [8.559, 2.359, -13.181], [3.85, 2.357, -13.13], [6.199, 6.397, -12.92], [3.79, 5.087, -12.856], [8.62, 5.078, -12.852], [10.853, 6.404, -12.858], [6.22, 0.923, -12.749], [1.552, 0.998, -12.535], [6.21, 3.669, -12.173], [3.141, 5.365, -10.36], [9.287, 5.367, -10.365], [0.068, 0.038, -10.315], [3.039, 0.038, -10.33], [1.556, 2.611, -10.334], [6.21, 0.037, -10.331], [4.685, 2.692, -10.212], [7.74, 2.692, -10.225], [6.213, 5.346, -10.155], [10.875, 6.272, -9.776], [3.092, 3.575, -9.712], [9.334, 3.573, -9.721], [4.661, 6.298, -9.687], [7.765, 6.299, -9.694], [7.792, 0.885, -9.691], [4.631, 0.885, -9.69], [1.555, 0.896, -9.545], [6.213, 3.57, -9.515], [10.872, 6.273, -7.83], [3.094, 3.582, -7.786], [9.331, 3.582, -7.792], [4.654, 6.291, -7.769], [7.773, 6.292, -7.775], [7.778, 0.888, -7.775], [4.647, 0.886, -7.775], [1.554, 0.896, -7.696], [6.214, 3.58, -7.658], [12.419, 5.38, -7.201], [10.872, 8.063, -7.203], [9.324, 5.379, -7.204], [6.214, 5.398, -7.166], [10.871, 2.702, -7.156], [4.639, 2.679, -7.161], [7.787, 2.679, -7.162], [13.969, 8.064, -7.145], [7.774, 8.063, -7.145], [-0.006, -0.004, -5.257], [10.871, 2.698, -5.264], [12.42, 5.38, -5.286], [7.772, 8.065, -5.257], [4.647, 2.683, -5.263], [6.213, 5.391, -5.264], [10.871, 8.065, -5.287], [7.778, 2.684, -5.263], [9.322, 5.38, -5.288], [7.76, 0.894, -4.678], [9.319, 3.592, -4.678], [10.871, 6.276, -4.69], [1.554, 0.898, -4.682], [3.106, 3.592, -4.678], [4.655, 6.272, -4.679], [4.665, 0.894, -4.678], [6.213, 3.586, -4.696], [7.77, 6.272, -4.679], [7.765, 0.897, -2.781], [9.318, 3.586, -2.781], [10.871, 6.276, -2.781], [1.553, 0.897, -2.781], [3.106, 3.586, -2.781], [4.659, 6.276, -2.781], [4.659, 0.897, -2.781], [6.212, 3.586, -2.781], [7.765, 6.276, -2.781], [0.0, 0.0, -2.193], [10.871, 2.69, -2.193], [12.424, 5.38, -2.193], [7.765, 8.069, -2.193], [4.659, 2.69, -2.193], [6.212, 5.38, -2.193], [10.871, 8.069, -2.193], [7.765, 2.69, -2.193], [9.318, 5.38, -2.193], [0.0, 0.0, -0.294], [10.871, 2.69, -0.294], [12.424, 5.38, -0.294], [7.765, 8.069, -0.294], [4.659, 2.69, -0.294], [6.212, 5.38, -0.294], [10.871, 8.069, -0.294], [7.765, 2.69, -0.294], [9.318, 5.38, -0.294], [7.765, 0.897, 0.294], [9.318, 3.586, 0.294], [10.871, 6.276, 0.294], [1.553, 0.897, 0.294], [3.106, 3.586, 0.294], [4.659, 6.276, 0.294], [4.659, 0.897, 0.294], [6.212, 3.586, 0.294], [7.765, 6.276, 0.294], [7.765, 0.897, 2.193], [9.318, 3.586, 2.193], [10.871, 6.276, 2.193], [1.553, 0.897, 2.193], [3.106, 3.586, 2.193], [4.659, 6.276, 2.193], [4.659, 0.897, 2.193], [6.212, 3.586, 2.193], [7.765, 6.276, 2.193], [0.0, 0.0, 2.781], [10.871, 2.69, 2.781], [12.424, 5.38, 2.781], [7.765, 8.069, 2.781], [4.659, 2.69, 2.781], [6.212, 5.38, 2.781], [10.871, 8.069, 2.781], [7.765, 2.69, 2.781], [9.318, 5.38, 2.781], [-0.001, 0.003, 4.68], [10.872, 2.691, 4.684], [12.423, 5.378, 4.683], [7.766, 8.076, 4.68], [4.657, 2.69, 4.683], [6.207, 5.376, 4.68], [10.873, 8.073, 4.683], [7.766, 2.689, 4.683], [9.32, 5.377, 4.679], [7.768, 0.899, 5.275], [9.321, 3.584, 5.276], [10.872, 6.278, 5.267], [1.552, 0.9, 5.276], [3.106, 3.586, 5.294], [4.654, 6.28, 5.268], [4.661, 0.901, 5.276], [6.209, 3.581, 5.274], [7.764, 6.278, 5.242], [7.762, 6.279, 7.125], [10.868, 6.284, 7.166], [4.654, 6.285, 7.166], [9.319, 3.581, 7.181], [1.551, 0.898, 7.179], [6.208, 3.575, 7.179], [4.663, 0.904, 7.182], [7.773, 0.903, 7.18], [3.107, 3.582, 7.208], [9.306, 5.388, 7.715], [6.214, 5.382, 7.702], [7.766, 8.06, 7.727], [6.22, 0.005, 7.753], [7.766, 2.694, 7.772], [9.322, 0.001, 7.774], [3.102, 5.388, 7.773], [1.552, 2.685, 7.806], [4.658, 2.688, 7.816], [9.272, 5.398, 9.596], [6.229, 5.377, 9.573], [7.777, 8.047, 9.614], [6.25, 0.028, 9.654], [12.409, 5.456, 9.662], [7.769, 2.685, 9.689], [9.304, 0.015, 9.692], [10.831, 2.644, 9.72], [4.698, 2.647, 9.748], [10.802, 6.276, 10.264], [7.776, 0.91, 10.269], [4.711, 6.255, 10.276], [9.308, 3.654, 10.289], [7.738, 6.265, 10.288], [4.642, 0.833, 10.288], [6.228, 3.648, 10.289], [1.602, 0.839, 10.32], [3.093, 3.621, 10.388], [10.846, 4.477, 11.78], [9.587, 7.315, 11.832], [6.153, 7.155, 11.79], [4.571, 4.583, 11.804], [7.691, 4.336, 11.965], [3.012, 1.674, 12.137], [7.831, 1.032, 12.403], [12.225, 6.448, 13.495], [9.926, 2.655, 13.64], [5.55, 2.544, 13.342], [7.883, 7.534, 13.837], [5.863, 5.416, 13.962], [9.781, 5.389, 14.319], [0.485, 0.022, 14.663], [5.734, 0.274, 14.679], [3.267, 3.608, 14.68], [7.557, 3.305, 14.976], [7.563, 6.368, 16.344], [12.296, 6.353, 16.23], [3.061, 1.044, 16.255], [7.683, 1.003, 16.582], [9.942, 5.008, 16.903], [5.275, 5.004, 16.75], [10.062, 2.367, 16.581], [5.309, 2.351, 16.867], [5.18, 7.64, 17.891], [9.99, 7.597, 17.71], [2.982, 3.893, 18.008], [7.636, 3.811, 18.077], [2.925, 1.067, 19.04], [7.581, 1.067, 19.384], [7.595, 6.456, 19.343], [12.218, 6.44, 19.354], [9.924, 2.361, 19.447], [5.207, 2.429, 19.609]]}}], "notes_on_the_results": {"notes": ["the search could add or remove atoms at the chemical potentials given, as if from a reservoir, and the interface energy includes what that gained; had the two crystals been their only source, with pure elements left over, the same cells would give 1.69 J/m², or less if those elements reacted in turn"]}, "run_times": ["structure search with the learned potential PET-MAD (212 atoms): 1,211 s on 16 vCPUs (AMD EPYC).", "r²SCAN relaxation in our DFT code (212 atoms): 300 s on 16 vCPUs (Intel Xeon).", "r²SCAN single point in our DFT code (212 atoms): 1,288 s on 16 vCPUs (Intel Xeon)."]}